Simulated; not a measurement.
{"molecule": "TiCl3(NHMe)", "what": "How trichloro(methylamido)titanium ionises, takes up an electron and breaks into ions, in the gas", "formula": "CH4Cl3NTi", "ligands": {"NHMe": "methylamido"}, "about": "Each species is calculated as one molecule in vacuum, in its lowest form found. Molecules are chosen to fill series, and some have never been made.", "series": ["The ions of MCl3(NHMe), in the gas", "The ions of Ti(NHMe)X3, in the gas", "The ions of TiCl3X, in the gas", "The ions of TiCl₄₋ₙ(NHMe)ₙ, in the gas", "Ions by the loss of Cl from MCl3(NHMe), in the gas", "Ions by the loss of X from Ti(NHMe)X3, in the gas", "Ions by the loss of Cl from TiCl3X, in the gas", "Ions by the loss of NHMe from MCl3(NHMe), in the gas", "Ions by the loss of NHMe from Ti(NHMe)X3, in the gas", "Ions by the loss of X from TiCl3X, in the gas"], "method": {"program": "PySCF 2.15.1, with density fitting. Our own code converges most of its orbitals, by direct minimisation, moves the atoms, and does some of its sums in a faster order.", "structures": "Relaxed in ωB97X-D3(BJ) and def2-TZVP (def2-SVP on C and H past 12 atoms), with core potentials beyond Kr, and with diffuse s and p functions for an anion. Differences of its forces gave the harmonic vibrations. Hirshfeld's charges and spins rest on spherical, spin-restricted Hartree–Fock atoms in their ground configurations, with fractional fillings.", "search": "A neutral's shapes, conformers and spins were searched with the learned potential OrbMol-v2, and then with DFT. Each ion was relaxed in its likely spins, first in def2-SVP, from the neutral's structure, from forms that the potential proposed and, with up to 8 atoms, from stretched and bent ones. It's the lowest form that any start reached, even if its bonds changed. Other isomers weren't searched for, and may lie lower.", "energies": "Differences of single points on those structures, with all electrons and scalar relativity (X2C), in x2c-TZVPPall with diffuse s, p and d functions (on H, x2c-TZVPall with a diffuse s). Each electronic state is the lowest found in ωB97X-D3(BJ), and the other methods start from it. Open shells are unrestricted, and so is a singlet where that was found to lower it. The main method is ωB97M-V, whose VV10 term is added after convergence, and B2GP-PLYP is a double hybrid. Each species has the spin that is lowest in ωB97M-V, unless all three other functionals put another lower. PBE0, and r²SCAN more so, tend to spread a hole or an extra electron too widely, which makes such ions too stable. An anion counts only if it holds its electron, in ωB97M-V and at its own structure, since the energy of one that doesn't depends on the basis.", "CCSD(T)": "On BHandHLYP's determinant of the same state, in x2c-QZVPPall with diffuse s to f functions (on H, x2c-TZVPPall with diffuse s and p). The empty orbitals are cut to the natural ones with fillings over about 10⁻⁴, and MP2 adds the rest. The valence is correlated, with the outer core of groups 1 to 12 and the filled d shell of groups 13 and 14. It isn't extrapolated to a complete basis.", "shared_terms": "Every method's value includes the same spin–orbit shift, from two-component X2C with Boettger's screening, in a split-valence basis, with 30% exact and 70% non-collinear Slater exchange, whose spin part is scaled where a transition metal's spin would otherwise change. In tests that scaling itself lowered a state by up to 0.14 eV (2% of an ionisation energy), and which states had it isn't recorded. The shift can also miss much of a degenerate level's lowering, which matters most in small radicals of heavy metals. Adiabatic values and thresholds are for 0 K, with the same unscaled zero-point energies. Vertical ones have none. An affinity is positive where the anion lies below the neutral.", "neutrals_whose_search_was_refined_in_PBE0-D3(BJ)_in_dft": ["TiCl3(NHMe)", "TiCl3", "NHMe"]}, "checks_against_measurements": ["On 24 measured vertical ionisation energies of transition metals' compounds (d⁰ and d¹⁰ halides and oxides, metallocenes and two carbonyls), ωB97M-V is off by a mean of 0.22 eV (2.3%), which passes the limit of 5% that was set beforehand, as do its trends. It had no case like this one, so this counts as unchecked.", "On 23 measured adiabatic ionisation energies of transition metals' compounds (small oxides, carbonyls, Cp compounds and three monofluorides), ωB97M-V is off by a mean of 0.22 eV (2.9%), which passes the limit of 5% that was set beforehand, as do its trends. It had no case like this one, so this counts as unchecked.", "On 36 measured adiabatic electron affinities of transition metals' compounds (mostly oxides and carbonyls, with only two halides), ωB97M-V is off by a mean of 0.20 eV (9.8%), which passes the limit of 12% that was set beforehand, as do its trends. It had no case like this one, so this counts as unchecked.", "On 14 measured vertical detachment energies (two thirds of them of metal halides' closed-shell anions), ωB97M-V is off by a mean of 0.13 eV (2.7%), but that is too few to judge. It gave no value for 1 more. Its mean signed error is -2.0%, and its largest is 0.22 eV. Its differences between related molecules are 17% off, and 5 of the 5 that are clearly not zero have the right sign. The other methods' mean errors are PBE0-D3(BJ) 11.1% on 14, r²SCAN-D4 15.0% on 14, B2GP-PLYP-D3(BJ) 5.4% on 14, CCSD(T) 1.2% on 14.", "On 16 measured thresholds of dissociative ionisation (of halomethanes, three hydrides and three carbonyls), ωB97M-V is off by a mean of 0.25 eV (2.1%), which passes the limit of 3% that was set beforehand, as do its trends. It had no case like this one, so this counts as unchecked.", "Vertical affinities and the other thresholds have no check of their own."], "check_of_the_search": "120 of these molecules, of up to 25 atoms, were drawn at random and calculated again from other starts, with twice the search. Of 63 main-group ones, 59 kept their ionisation energies and adiabatic affinity within 0.05 eV (about 0.5% of an ionisation energy), and in 1 a value changed by over 0.2 eV or only one search found the ion. Of 57 with a transition metal, 54 kept their ionisation energies and adiabatic affinity within 0.05 eV (about 0.5% of an ionisation energy), and in none a value changed by over 0.2 eV or only one search found the ion.", "check_in_a_second_code": "Psi4 1.11 repeated ωB97M-V's single points for 56 small molecules drawn at random, from its own first guess and with no search for the electronic state. Of 99 adiabatic ionisation energies and affinities, 88 agree within 0.02 eV (about 0.2% of an ionisation energy, or 1% of an affinity), and 9 differ by over 0.1 eV. In 8 of those Psi4's total energies are the higher, as they would be if it stopped in a higher state. The median difference is 0.3 meV. ", "doubts": ["Some of these results are doubtful; see the notes after them."], "ionisation": {"vertical_ionisation_energy": {"eV": {"ωB97M-V": 9.88, "PBE0-D3(BJ)": 9.67, "r²SCAN-D4": 9.5, "B2GP-PLYP-D3(BJ)": 9.86, "CCSD(T)": 9.97}, "agreement": "They agree on its sign, and span 0.47 eV (5% of ωB97M-V's).", "of_which_eV": {"spin–orbit": 0.0}}, "adiabatic_ionisation_energy": {"eV": {"ωB97M-V": 9.18, "PBE0-D3(BJ)": 9.04, "r²SCAN-D4": 8.94, "B2GP-PLYP-D3(BJ)": 9.16, "CCSD(T)": 9.27}, "agreement": "They agree on its sign, and span 0.33 eV (4% of ωB97M-V's).", "of_which_eV": {"zero-point": -0.04, "spin–orbit": 0.0}}, "the_ion's_relaxation_from_the_neutral's_structure_in_ωB97M-V_eV": -0.66, "the_orbital_that_is_emptied_in_ωB97M-V": {"percent_on": {"N 2p": 62, "Cl 3p": 15, "Ti 3d": 10, "H 1s": 8}, "rms_radius_Å": 1.7, "without_that_electron_it_is_a": "doublet"}}, "attachment": {"vertical_electron_affinity": {"eV": {"ωB97M-V": 1.77, "PBE0-D3(BJ)": 1.6, "r²SCAN-D4": 1.25, "B2GP-PLYP-D3(BJ)": 1.39, "CCSD(T)": 1.5}, "agreement": "They agree on its sign, and span 0.52 eV (29% of ωB97M-V's).", "of_which_eV": {"spin–orbit": 0.0}}, "adiabatic_electron_affinity": {"eV": {"ωB97M-V": 2.36, "PBE0-D3(BJ)": 2.13, "r²SCAN-D4": 1.78, "B2GP-PLYP-D3(BJ)": 1.93, "CCSD(T)": 2.01}, "agreement": "They agree on its sign, and span 0.58 eV (25% of ωB97M-V's).", "of_which_eV": {"zero-point": 0.05, "spin–orbit": 0.0}}, "anion's_vertical_detachment_energy": {"eV": {"ωB97M-V": 2.78, "PBE0-D3(BJ)": 2.53, "r²SCAN-D4": 2.09, "B2GP-PLYP-D3(BJ)": 2.28, "CCSD(T)": 2.4}, "agreement": "They agree on its sign, and span 0.69 eV (25% of ωB97M-V's).", "of_which_eV": {"spin–orbit": 0.0}}, "the_ion's_relaxation_from_the_neutral's_structure_in_ωB97M-V_eV": -0.53, "the_extra_electron's_orbital_in_the_relaxed_anion_in_ωB97M-V": {"percent_on": {"Ti 3d": 78, "Cl 3p": 12, "beyond the free atoms' filled and partly filled shells": 8}, "rms_radius_Å": 1.3, "without_that_electron_it_is_a": "singlet"}}, "breaking": {"a_threshold_is": "The least energy that an electron has to bring, for two parts at rest in their lowest forms. An ion can appear later than that, since no barrier or rate of breaking is calculated, and attachment happens only at the molecule's resonances, which aren't calculated either. A negative threshold means that the step gives out energy. To break a bond into neutrals or an ion pair, an electron usually has to excite the molecule first, which can take several eV more than the energy given. Only the breaks that are listed were calculated, and another, such as one within a ligand or the loss of H2 or HX, may need less.", "breaks": [{"parts": [{"species": "TiCl2(NHMe)", "name": "dichloro(methylamido)titanium", "spins": {"TiCl2(NHMe)": "doublet", "TiCl2(NHMe)⁺": "singlet", "TiCl2(NHMe)⁻": "triplet"}, "in_ωB97M-V_eV": {"adiabatic ionisation energy": 7.97, "adiabatic electron affinity": 1.24}}, {"species": "Cl", "name": "chlorine atom", "spins": {"Cl": "doublet", "Cl⁺": "triplet", "Cl⁻": "singlet"}, "in_ωB97M-V_eV": {"adiabatic ionisation energy": 12.99, "adiabatic electron affinity": 3.59}}], "thresholds": [{"bond dissociation energy at 0 K": "TiCl3(NHMe) → TiCl2(NHMe) + Cl", "eV": {"ωB97M-V": 3.9, "PBE0-D3(BJ)": 4.04, "r²SCAN-D4": 4.35, "B2GP-PLYP-D3(BJ)": 4.26, "CCSD(T)": 4.22}, "agreement": "They agree on its sign, and span 0.45 eV (12% of ωB97M-V's).", "of_which_eV": {"zero-point": -0.05, "spin–orbit": -0.04}}, {"dissociative ionisation": "e⁻ + TiCl3(NHMe) → TiCl2(NHMe)⁺ + Cl + 2 e⁻", "eV": {"ωB97M-V": 11.86, "PBE0-D3(BJ)": 11.83, "r²SCAN-D4": 11.89, "B2GP-PLYP-D3(BJ)": 11.83, "CCSD(T)": 11.91}, "agreement": "They agree on its sign, and span 0.08 eV (1% of ωB97M-V's).", "of_which_eV": {"zero-point": -0.03, "spin–orbit": -0.04}, "dissociation_energy_of_TiCl3(NHMe)⁺_into_these_in_ωB97M-V_eV": 2.68}, {"dissociative ionisation": "e⁻ + TiCl3(NHMe) → TiCl2(NHMe) + Cl⁺ + 2 e⁻", "eV": {"ωB97M-V": 16.88, "PBE0-D3(BJ)": 17.01, "r²SCAN-D4": 17.38, "B2GP-PLYP-D3(BJ)": 17.14, "CCSD(T)": 17.13}, "agreement": "They agree on its sign, and span 0.50 eV (3% of ωB97M-V's).", "of_which_eV": {"zero-point": -0.05, "spin–orbit": -0.01}, "dissociation_energy_of_TiCl3(NHMe)⁺_into_these_in_ωB97M-V_eV": 7.7}, {"dissociative attachment": "e⁻ + TiCl3(NHMe) → TiCl2(NHMe)⁻ + Cl", "eV": {"ωB97M-V": 2.65, "PBE0-D3(BJ)": 2.89, "r²SCAN-D4": 3.38, "B2GP-PLYP-D3(BJ)": 3.19, "CCSD(T)": 3.17}, "agreement": "They agree on its sign, and span 0.73 eV (28% of ωB97M-V's).", "of_which_eV": {"zero-point": -0.12, "spin–orbit": -0.04}, "dissociation_energy_of_TiCl3(NHMe)⁻_into_these_in_ωB97M-V_eV": 5.01}, {"dissociative attachment": "e⁻ + TiCl3(NHMe) → TiCl2(NHMe) + Cl⁻", "eV": {"ωB97M-V": 0.31, "PBE0-D3(BJ)": 0.52, "r²SCAN-D4": 0.78, "B2GP-PLYP-D3(BJ)": 0.75, "CCSD(T)": 0.7}, "agreement": "They agree on its sign, and span 0.47 eV (152% of ωB97M-V's).", "of_which_eV": {"zero-point": -0.05, "spin–orbit": 0.0}, "dissociation_energy_of_TiCl3(NHMe)⁻_into_these_in_ωB97M-V_eV": 2.67}, {"ion pair": "e⁻ + TiCl3(NHMe) → TiCl2(NHMe)⁺ + Cl⁻ + e⁻", "eV": {"ωB97M-V": 8.28, "PBE0-D3(BJ)": 8.31, "r²SCAN-D4": 8.32, "B2GP-PLYP-D3(BJ)": 8.32, "CCSD(T)": 8.38}, "agreement": "They agree on its sign, and span 0.10 eV (1% of ωB97M-V's).", "of_which_eV": {"zero-point": -0.03, "spin–orbit": 0.0}}]}, {"parts": [{"species": "TiCl3", "name": "titanium trichloride", "spins": {"TiCl3": "doublet", "TiCl3⁺": "singlet", "TiCl3⁻": "triplet"}, "in_ωB97M-V_eV": {"adiabatic ionisation energy": 9.18, "adiabatic electron affinity": 2.18}}, {"species": "NHMe", "name": "methylaminyl radical", "spins": {"NHMe": "doublet", "NHMe⁺": "singlet", "NHMe⁻": "singlet"}, "in_ωB97M-V_eV": {"adiabatic ionisation energy, to NHMe⁺ (rearranged)": 5.94, "adiabatic electron affinity": 0.39}, "notes": ["NHMe⁺ has 1 stretched or broken C–H bond (2.00 Å) and 1 new N–H contact at a bonding distance (1.02 Å).", "In the search's def2-SVP, the lowest form with the neutral's bonds is a triplet 3.9 eV higher, which may not be a minimum."]}], "thresholds": [{"bond dissociation energy at 0 K": "TiCl3(NHMe) → TiCl3 + NHMe", "eV": {"ωB97M-V": 3.05, "PBE0-D3(BJ)": 3.14, "r²SCAN-D4": 3.34, "B2GP-PLYP-D3(BJ)": 3.46, "CCSD(T)": 3.5}, "agreement": "They agree on its sign, and span 0.45 eV (15% of ωB97M-V's).", "of_which_eV": {"zero-point": -0.14, "spin–orbit": 0.0}}, {"dissociative ionisation": "e⁻ + TiCl3(NHMe) → TiCl3⁺ + NHMe + 2 e⁻", "eV": {"ωB97M-V": 12.23, "PBE0-D3(BJ)": 12.11, "r²SCAN-D4": 12.01, "B2GP-PLYP-D3(BJ)": 12.22, "CCSD(T)": 12.35}, "agreement": "They agree on its sign, and span 0.34 eV (3% of ωB97M-V's).", "of_which_eV": {"zero-point": -0.12, "spin–orbit": 0.0}, "dissociation_energy_of_TiCl3(NHMe)⁺_into_these_in_ωB97M-V_eV": 3.05}, {"dissociative ionisation": "e⁻ + TiCl3(NHMe) → TiCl3 + NHMe⁺ (rearranged) + 2 e⁻", "eV": {"ωB97M-V": 9.0, "PBE0-D3(BJ)": 9.23, "r²SCAN-D4": 9.53, "B2GP-PLYP-D3(BJ)": 9.42, "CCSD(T)": 9.45}, "agreement": "They agree on its sign, and span 0.53 eV (6% of ωB97M-V's).", "of_which_eV": {"zero-point": 0.0, "spin–orbit": 0.0}, "dissociation_energy_of_TiCl3(NHMe)⁺_into_these_in_ωB97M-V_eV": -0.19}, {"dissociative attachment": "e⁻ + TiCl3(NHMe) → TiCl3⁻ + NHMe", "eV": {"ωB97M-V": 0.87, "PBE0-D3(BJ)": 1.1, "r²SCAN-D4": 1.5, "B2GP-PLYP-D3(BJ)": 1.46, "CCSD(T)": 1.54}, "agreement": "They agree on its sign, and span 0.67 eV (77% of ωB97M-V's).", "of_which_eV": {"zero-point": -0.17, "spin–orbit": 0.0}, "dissociation_energy_of_TiCl3(NHMe)⁻_into_these_in_ωB97M-V_eV": 3.23}, {"dissociative attachment": "e⁻ + TiCl3(NHMe) → TiCl3 + NHMe⁻", "eV": {"ωB97M-V": 2.67, "PBE0-D3(BJ)": 2.87, "r²SCAN-D4": 3.09, "B2GP-PLYP-D3(BJ)": 3.1, "CCSD(T)": 3.06}, "agreement": "They agree on its sign, and span 0.43 eV (16% of ωB97M-V's).", "of_which_eV": {"zero-point": -0.2, "spin–orbit": 0.0}, "dissociation_energy_of_TiCl3(NHMe)⁻_into_these_in_ωB97M-V_eV": 5.02}, {"ion pair": "e⁻ + TiCl3(NHMe) → TiCl3⁻ + NHMe⁺ (rearranged) + e⁻", "eV": {"ωB97M-V": 6.82, "PBE0-D3(BJ)": 7.2, "r²SCAN-D4": 7.69, "B2GP-PLYP-D3(BJ)": 7.42, "CCSD(T)": 7.5}, "agreement": "They agree on its sign, and span 0.87 eV (13% of ωB97M-V's).", "of_which_eV": {"zero-point": -0.03, "spin–orbit": 0.0}}]}], "notes": ["In ωB97M-V the lowest dissociative ionisation here is e⁻ + TiCl3(NHMe) → TiCl3 + NHMe⁺ (rearranged) + 2 e⁻, at 9.00 eV. It's the lowest in the other methods too.", "Of the thresholds given, the lowest whose ion keeps its own bonds is e⁻ + TiCl3(NHMe) → TiCl2(NHMe)⁺ + Cl + 2 e⁻, at 11.86 eV.", "In ωB97M-V the form found of TiCl3(NHMe)⁺ lies 0.19 eV above TiCl3 and NHMe⁺ (rearranged), so it's at best metastable, and a loose complex of those would be lower.", "In ωB97M-V the lowest dissociative attachment here is e⁻ + TiCl3(NHMe) → TiCl2(NHMe) + Cl⁻, at 0.31 eV. It's the lowest in the other methods too."]}, "structures": [{"species": "TiCl3(NHMe)", "spin": "singlet", "in_ωB97X-D3(BJ)": {"parts": [{"part": "Ti", "count": 1, "Hirshfeld_charge_e": 0.46}, {"part": "Cl", "count": 1, "distances_Å": {"Ti–Cl": 2.179}, "Hirshfeld_charge_e": -0.14}, {"part": "Cl", "count": 2, "distances_Å": {"Ti–Cl": 2.194}, "Hirshfeld_charge_e": -0.17}, {"part": "NHMe", "count": 1, "distances_Å": {"Ti–N": 1.819}, "Hirshfeld_charge_e": 0.02}], "angles_degrees": {"Cl–Ti–Cl": [109, 113], "Cl–Ti–N": [107]}, "zero_point_energy_eV": 1.59, "atoms_Å": "Ti 0.000 0.000 0.000; Cl -0.533 1.879 -0.967; Cl 0.708 0.253 2.061; Cl 1.483 -1.161 -1.126; C -1.545 -2.327 0.666; N -1.521 -0.994 0.075; H -0.547 -2.591 1.022; H -1.847 -3.075 -0.073; H -2.226 -2.362 1.521; H -2.410 -0.671 -0.284"}}, {"species": "TiCl3(NHMe)⁺", "spin": "doublet", "⟨S²⟩_in_ωB97M-V": 0.76, "starts_relaxed": {"by the learned potential": 20, "by DFT": 3}, "in_ωB97X-D3(BJ)": {"parts": [{"part": "Ti", "count": 1, "Hirshfeld_charge_e": 0.55, "Hirshfeld_spin": 0.01}, {"part": "Cl", "count": 3, "distances_Å": {"Ti–Cl": 2.121}, "Hirshfeld_charge_e": -0.01, "Hirshfeld_spin": 0.0}, {"part": "NHMe", "count": 1, "distances_Å": {"Ti–N": 2.062}, "Hirshfeld_charge_e": 0.47, "Hirshfeld_spin": 0.93}], "angles_degrees": {"Cl–Ti–Cl": [114, 115], "Cl–Ti–N": [103, 106]}, "zero_point_energy_eV": 1.553, "atoms_Å": "Ti 0.000 0.000 0.000; Cl -0.618 1.792 -0.951; Cl 0.578 0.227 2.031; Cl 1.326 -1.199 -1.147; C -1.731 -2.479 0.697; N -1.691 -1.174 0.124; H -0.760 -2.780 1.085; H -2.078 -3.193 -0.067; H -2.492 -2.501 1.492; H -2.597 -0.864 -0.233"}}, {"species": "TiCl3(NHMe)⁻", "spin": "doublet", "⟨S²⟩_in_ωB97M-V": 0.75, "starts_relaxed": {"by the learned potential": 20, "by DFT": 2}, "in_ωB97X-D3(BJ)": {"parts": [{"part": "Ti", "count": 1, "Hirshfeld_charge_e": 0.29, "Hirshfeld_spin": 0.9}, {"part": "Cl", "count": 3, "distances_Å": {"Ti–Cl": 2.318}, "Hirshfeld_charge_e": -0.35, "Hirshfeld_spin": 0.03}, {"part": "NHMe", "count": 1, "distances_Å": {"Ti–N": 1.901}, "Hirshfeld_charge_e": -0.24, "Hirshfeld_spin": 0.02}], "angles_degrees": {"Cl–Ti–Cl": [110, 112, 113], "Cl–Ti–N": [106, 107, 108]}, "zero_point_energy_eV": 1.539, "atoms_Å": "Ti 0.000 0.000 0.000; Cl -0.220 2.160 -0.812; Cl 0.143 -0.039 2.317; Cl 1.758 -1.087 -1.053; C -1.817 -2.349 -0.253; N -1.599 -0.930 -0.440; H -0.881 -2.822 0.061; H -2.132 -2.854 -1.179; H -2.565 -2.567 0.524; H -2.433 -0.445 -0.744"}}], "notes_on_the_results": {"doubts": ["ωB97M-V is 0.68 eV from CCSD(T) for e⁻ + TiCl3(NHMe) → TiCl3⁻ + NHMe⁺ (rearranged) + e⁻ (and over 0.35 eV for the anion's vertical detachment energy and 6 more thresholds), so the main value is unsure.", "CCSD(T) is unsure, since its triples move it by 0.95 eV for e⁻ + TiCl3(NHMe) → TiCl3⁻ + NHMe (and over 0.6 eV for the anion's vertical detachment energy and 6 more thresholds)."]}, "run_times": ["ωB97X-D3(BJ) relaxations of a neutral species, with its vibrations, and its single points in four functionals and with spin–orbit coupling, and its ions at that structure, its Hartree–Fock orbitals and its dipole in small fields, in PySCF (10 atoms): 753 s on 8 vCPUs (AMD EPYC).", "CCSD(T) in a quadruple-zeta basis, in PySCF, 18 runs (4 to 10 atoms): 82 to 7,129 s each on 16 vCPUs (AMD EPYC, Intel Xeon).", "search over the ions' shapes, conformers and spins, with the learned potential OrbMol-v2, 4 runs (4 to 10 atoms): 21 to 38 s each on 4 vCPUs (AMD EPYC).", "ωB97X-D3(BJ) relaxations of a cation, with its vibrations, and its single points in four functionals and with spin–orbit coupling, in PySCF (10 atoms): 1,071 s on 8 vCPUs (AMD EPYC).", "ωB97X-D3(BJ) relaxations of an anion, with its vibrations, and its single points in four functionals and with spin–orbit coupling, in PySCF (10 atoms): 1,290 s on 8 vCPUs (AMD EPYC).", "search over shapes, conformers and spins, with the learned potential OrbMol-v2 (9 atoms): 19 s on 4 vCPUs (AMD EPYC).", "ωB97X-D3(BJ) relaxations of a neutral species, with its vibrations, and its single points in four functionals and with spin–orbit coupling, and its ions at that structure, its Hartree–Fock orbitals and its dipole in small fields, in PySCF, 4 runs (1 to 9 atoms): 20 to 1,212 s each on 4 vCPUs (AMD EPYC).", "ωB97X-D3(BJ) relaxations of a cation, with its vibrations, and its single points in four functionals and with spin–orbit coupling, in PySCF, 4 runs (1 to 9 atoms): 14 to 789 s each on 4 vCPUs (AMD EPYC).", "ωB97X-D3(BJ) relaxations of an anion, with its vibrations, and its single points in four functionals and with spin–orbit coupling, in PySCF, 4 runs (1 to 9 atoms): 13 to 2,129 s each on 4 vCPUs (AMD EPYC).", "CCSD(T) in a quadruple-zeta basis, in PySCF, 6 runs (1 to 6 atoms): 6 to 38 s each on 4 vCPUs (AMD EPYC)."]}